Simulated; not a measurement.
{"formula": "CrCoNi3", "space_group": "P2_1/m", "property": "electric field gradients and quadrupole couplings", "method": {"name": "r²SCAN", "program": "our DFT code", "known_error": "In our tests on 74 crystals, none a known magnet or with a U, 83 quadrupole couplings lay typically 10% from the measured ones, but small ones can be far off, and in four salts with nearly degenerate d orbitals Fe's Mössbauer splittings were mostly 1.6 to 3 times too large."}, "notes": ["The gradients are for atoms at rest. Vzz is the tensor's principal value of largest size. A coupling is the size of eQVzz/h, for the isotope's tabulated quadrupole moment Q (Stone, IAEA, INDC(NDS)-0833, 2021). A site's number counts its element's sites in the structure's order.", "The remaining notes are on the crystal's structure and ground state.", "r²SCAN puts the magnetic metals Cr, Fe and Co too low in energy beside many of their compounds, so one that has been made can seem unstable, most of all where that element is among its competing phases.", "A non-collinear magnetic order, of which none was calculated, may be lower.", "r²SCAN can give a metal moments that are too large, or that the real one lacks, and can choose the wrong order."], "caution": "Some of these results are doubtful; see the notes after them.", "values": {"sites": {"Cr": {"Vzz_1e21_V_per_m2": 1.36, "asymmetry": 0.41, "isotope": "53Cr", "quadrupole_coupling_size_MHz": 4.93, "highest_NQR_line_MHz": 2.53}, "Co": {"Vzz_1e21_V_per_m2": -2.23, "asymmetry": 0.9, "isotope": "59Co", "quadrupole_coupling_size_MHz": 22.7, "highest_NQR_line_MHz": 4.44}, "Ni1": {"Vzz_1e21_V_per_m2": 1.22, "asymmetry": 0.48, "isotope": "61Ni", "quadrupole_coupling_size_MHz": 4.77, "highest_NQR_line_MHz": 2.48}, "Ni2": {"Vzz_1e21_V_per_m2": -1.36, "asymmetry": 0.29, "isotope": "61Ni", "quadrupole_coupling_size_MHz": 5.33, "highest_NQR_line_MHz": 2.7}, "Ni3": {"Vzz_1e21_V_per_m2": 1.63, "asymmetry": 0.91, "isotope": "61Ni", "quadrupole_coupling_size_MHz": 6.38, "highest_NQR_line_MHz": 3.6}}}, "structure": {"cell": {"a": 4.321, "b": 4.039, "c": 6.671, "beta": 108.98}, "sites": [["Cr", "2e", 0.1351, 0.25, 0.1049], ["Co", "2e", 0.7348, 0.25, 0.3043], ["Ni", "2e", 0.3357, 0.25, 0.5054], ["Ni", "2e", 0.5169, 0.25, 0.8982], ["Ni", "2e", 0.9296, 0.25, 0.6912]], "relaxed_in": "r²SCAN", "starting_structure": "a calculated one from the Alexandria database"}, "ground_state": {"method": "r²SCAN", "program": "our DFT code", "energy_above_hull_meV_per_atom": 86, "magnetic_order": "ferrimagnetic", "kind_of_order_is_decided_in_this_method": false}, "notes_on_the_results": {"notes": ["By Löwdin's projections, Co's d orbitals hold 7.73 electrons, and dxy + dx²−y² − (dxz + dyz)/2 − dz² is −0.11, with z along the axis of Vzz. These counts move charge from anions to cations, so they compare only between sites with like neighbours, and to about 0.03 electron. A positive imbalance makes Vzz more positive, but uneven p orbitals, which aren't counted, often outweigh it.", "The gradient at Ni1, Ni2 and Ni3 is less sure than the known error says. In our repeats of gradients over 0.3 × 10²¹ V/m² that passed our other checks, our DFT code's and VASP's sizes differed by over a quarter at 17 of 48 sites of Ni and 12 of 44 of Ir, against 4% of all others.", "At Cr, Ni1, Ni2 and Ni3, a coarser mesh of k-points may change the gradient by up to a quarter, or by 0.04 × 10²¹ V/m² where it is small.", "The gradients are those of the magnetic state, whose order, uneven filling of the orbitals or slight distortion can give a site a gradient or an asymmetry that the structure's symmetry forbids. Where it makes a site's atoms differ, the largest is given. Vzz runs from −2.23 to −0.79 at Co, from −1.11 to +1.36 at Cr, from −0.50 to +1.22 at Ni1, from −1.36 to −1.16 at Ni2 and from +1.43 to +1.63 at Ni3. An NQR line leaves out the hyperfine field of that order, which would split it.", "Where the asymmetry is near 1, Vzz's sign and axis say little.", "The remaining notes are on the crystal's structure and ground state.", "The magnetic order is undecided, since the lowest states are too close to rank with confidence.", "In its magnetic order, a distortion shifts atoms by up to 0.02 Å, which is averaged out in the structure that is given."]}, "run_times": {"this_property": ["Our DFT code, r²SCAN single point with electric field gradients, 2 runs (10 atoms, spin-polarised): 4.0 min (1,650 k-points) and 5.7 min (3,528 k-points) on 16 vCPUs (AMD EPYC).", "Our DFT code, r²SCAN single point (10 atoms, 840 k-points, spin-polarised): 95 s on 16 vCPUs (AMD EPYC).", "Together these used 3.0 vCPU-hours."]}}